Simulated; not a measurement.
{"formula": "Ca3Ga2P4", "space_group": "C2/c", "property": "lattice thermal conductivity", "of": {"temperature_K": 300}, "method": {"name": "the phonons' Boltzmann equation with three-phonon, four-phonon and isotope scattering, and wave-like tunnelling between branches, on forces from r²SCAN", "program": "The DFT code, phono3py 4.13 and FourPhonon 1.3, with our own scripts for the force constants", "known_error": "In our test of r²SCAN near 300 K on 44 crystals that are bonded in three dimensions, it lay typically 13% above single crystals' measured values and 50% above polycrystals', and one in ten was off by a factor of 2."}, "notes": ["The crystal is taken as perfectly ordered, and any mixing of its elements on one kind of site, as in a solid solution, would usually lower the conductivity, and greatly if their masses differ widely.", "The conductivity is a mean over directions, for the perfect lattice as it is at 0 K, whether or not that survives to this temperature.", "The force constants were fitted to the forces in 78 randomly displaced supercells, with Born charges found by perturbation theory with r²SCAN.", "The strongest bonds set the cubic forces' share, which says little of a loosely held atom.", "The carriers' medians are weighted by the heat that each mode carries, and that of the free path needn't be the product of the other two. These medians follow whichever modes still carry the heat, so more scattering can raise them.", "Branches are counted from the lowest at each wavevector.", "The phonons' mesh has 350 wavevectors, and a listed mode's share of the heat is that of all its equivalent wavevectors together. The modes nearest Γ also stand for the longer waves that the mesh misses, so their shares, and those of the lowest frequencies, depend on the mesh. The four-phonon rates are sampled at random, so the lifetime and share of a mode that is scattered mostly that way can be far off.", "Tunnelling between branches is in the conductivity, and is left out of the shares of the heat and of the medians.", "The grains' walls are taken to scatter every phonon. The values by axis within one grain have the bulk crystal's tunnelling.", "An element's sites are numbered in the order in which the structure lists them.", "Wavevectors q are in the reciprocal axes of the conventional cell.", "The remaining notes are on the crystal's structure and ground state.", "The gap in r²SCAN is typically 20 to 30% too narrow, by our tests."], "structure": {"cell": {"a": 12.619, "b": 9.851, "c": 6.454, "beta": 91.02}, "sites": [["Ca", "4e", 0, 0.1004, 0.25], ["Ca", "8f", 0.1215, 0.3728, 0.9759], ["Ga", "8f", 0.2026, 0.1213, 0.5918], ["P", "8f", 0.1141, 0.3279, 0.4785], ["P", "8f", 0.1539, 0.088, 0.9382]], "relaxed_in": "r²SCAN", "starting_structure": "a calculated one from the Materials Project"}, "values": {"conductivity_W_per_m_K": 2.0, "conductivity_by_axis_W_per_m_K": {"a": 2.1, "b": 2.2, "c": 1.9}, "principal_conductivities_W_per_m_K": [1.7, 2.2, 2.2], "isotopically_pure_conductivity_W_per_m_K": 2.1, "conductivity_in_100_nm_grains_W_per_m_K": 1.5, "conductivity_by_axis_within_one_100_nm_grain_W_per_m_K": {"a": 1.4, "b": 1.6, "c": 1.5}, "frequency_below_which_heat_is_carried_in_100_nm_grains_cm-1": {"50%": 58, "90%": 196}, "percent_of_heat_by_the_lowest_three_branches_in_100_nm_grains": 64, "lattice_thermal_diffusivity_mm2_per_s": 1.2, "isochoric_heat_capacity_MJ_per_m3_K": 1.7, "heat_carriers": {"median_free_path_nm": 28, "median_speed_km_per_s": 3.2, "median_lifetime_ps": 8.1, "percent_of_heat_capacity_that_carries_half_the_heat": 0.43}, "frequency_below_which_heat_is_carried_cm-1": {"50%": 51, "90%": 158}, "percent_of_heat_by_frequency_cm-1": {"0 to 25": 14, "25 to 50": 35, "50 to 75": 25, "75 to 100": 5, "100 to 125": 6, "125 to 150": 4, "150 to 175": 2, "175 to 200": 2, "200 to 225": 2, "225 to 250": 1, "over 250": 4}, "percent_of_heat_by_branch": {"1": 20, "2": 34, "3": 21, "4": 1, "5": 2, "6": 1, "7 to 54": 22}, "modes_that_carry_the_most_heat": [{"branch": 2, "at": "q = (0, 1/5, 0)", "equivalent_wavevectors": 2, "frequency_cm-1": 26, "speed_km_per_s": 3.7, "lifetime_ps": 52, "percent_of_heat": 4.7}, {"branch": 1, "at": "q = (1/5, 0, 0)", "equivalent_wavevectors": 2, "frequency_cm-1": 18, "speed_km_per_s": 3.5, "lifetime_ps": 83, "percent_of_heat": 4.5}, {"branch": 3, "at": "q = (1/5, 1/5, 0)", "equivalent_wavevectors": 4, "frequency_cm-1": 52, "speed_km_per_s": 5.9, "lifetime_ps": 12, "percent_of_heat": 4.1}, {"branch": 3, "at": "q = (0, 1/5, 0)", "equivalent_wavevectors": 2, "frequency_cm-1": 44, "speed_km_per_s": 6.3, "lifetime_ps": 15, "percent_of_heat": 3.8}, {"branch": 2, "at": "q = (1/5, 0, 0)", "equivalent_wavevectors": 2, "frequency_cm-1": 19, "speed_km_per_s": 3.5, "lifetime_ps": 64, "percent_of_heat": 3.6}, {"branch": 2, "at": "q = (0, 0, 1/7)", "equivalent_wavevectors": 2, "frequency_cm-1": 24, "speed_km_per_s": 3.4, "lifetime_ps": 39, "percent_of_heat": 3.4}, {"branch": 3, "at": "q = (1/5, 0, 0)", "equivalent_wavevectors": 2, "frequency_cm-1": 31, "speed_km_per_s": 5.8, "lifetime_ps": 18, "percent_of_heat": 2.8}, {"branch": 2, "at": "q = (1/5, 1/5, 0)", "equivalent_wavevectors": 4, "frequency_cm-1": 33, "speed_km_per_s": 3.6, "lifetime_ps": 16, "percent_of_heat": 2.2}], "heat_capacity_weighted_anharmonic_linewidth_percent_of_frequency": 2.8, "cubic_forces_at_classical_thermal_displacements_percent_of_harmonic": 18, "four_phonon_percent_of_heat_carrying_phonons_scattering": 17, "tunnelling_percent_of_conductivity": 14}, "ground_state": {"method": "r²SCAN", "program": "dft", "energy_above_hull_meV_per_atom": 0, "magnetic_order": "none"}, "notes_on_the_results": {"notes": ["The direction of the lowest principal value lies 29° from the normal to a and b.", "The conductivity would be 21% higher without four-phonon scattering, and unchanged in the relaxation-time approximation.", "Our own correction for the longest sound waves, which phono3py's mesh samples poorly, gives 15% of the conductivity.", "Tunnelling isn't calculated again for the mean values without four-phonon scattering, with one isotope of each element and in grains, but is held at 0.29 W/(m K).", "By the fitted force constants, the lowest optical mode at Γ is 76 cm⁻¹, moving the atoms mostly along c, with 97% of its kinetic energy on Ca (94% on Ca2); and the lowest mode of the waves that double the cell, at q = (1/2, 1/2, 0), is 58 cm⁻¹, moving the atoms mostly along c, with 44% of its kinetic energy on Ga, 33% on P (19% on P2 and 13% on P1) and 23% on Ca (13% on Ca1 and 10% on Ca2).", "A separate calculation of its harmonic spectrum, by frozen waves, found no imaginary mode at its own wavevectors."]}, "run_times": {"this_property": ["Drawing of randomly displaced supercells: 2 s on 4 vCPUs (Intel Xeon).", "r²SCAN single point, 82 runs: from 12 s (72 atoms, 4 k-points) to 48 s (90 atoms, 12 k-points) on 16 vCPUs, summing to 29 min.", "r²SCAN DFPT permittivity and Born charges with their ground state (18 atoms, 72 k-points, further k-points of its own for the field's response): 2.0 min on 16 vCPUs (AMD EPYC).", "phono3py and FourPhonon, phonon Boltzmann transport with three-phonon scattering and randomly sampled four-phonon processes, after a fit of force constants to given forces (18 atoms, 350 three-phonon q-points): 4.0 min on 16 vCPUs (Intel Xeon).", "Together these used 9.4 vCPU-hours."]}}